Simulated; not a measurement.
{"formula": "Mn3PdPt12", "space_group": "P4/mmm", "property": "orbital make-up of the electronic states", "method": {"name": "r²SCAN, with Löwdin's projections of the states", "program": "our DFT code", "known_error": "In our tests on 61 crystals, our DFT code and VASP agreed within 0.05 eV on a centre and 1 point on a share nine times in ten, but another choice of orbitals often changes a share by 10 to 60% of itself, and typically moves a centre by 0.1 eV, or by 0.3 for an early metal's d and 0.7 for a metal's p."}, "notes": ["Our DFT code projects the states on free atoms' orbitals, made orthogonal by Löwdin's method, and our own script averages over energy, so counts and shares are approximate.", "A shell's centre is the mean energy of the middle 80% of its filled states, over all its element's atoms, and its marks are the means around their 10% and 90% points. Its count includes its share of the bonds, so a formally empty shell has one too.", "Energies are from the Fermi level, and states are counted down to −12 eV. A shell may have gaps between its marks, so its centre is a mean and needn't be a level. Weight in a distant band can pull a mark far out, and the centre too.", "Densities of states are of both spins, and are converged to about 5%, except beside narrow peaks and in dips. Those at the Fermi level are averaged over about 0.1 eV, so beside a steep edge they take in its tail.", "The rest of the states lies in shells that aren't named, such as most elements' outer s, or in no orbital, as between the atoms. Most metals' empty p shells aren't projected on, so their neighbours' counts and shares take in part of that weight.", "These states are calculated without spin–orbit coupling, which would split Pt 5d.", "The remaining notes are on the crystal's structure and ground state.", "r²SCAN can give a metal moments that are too large, or that the real one lacks, and can choose the wrong order."], "values": {"filled_shells": {"Mn 3d": {"electrons_per_atom": 5.5, "centre_eV": -2.86, "lower_mark_eV": -5.3, "upper_mark_eV": -0.9}, "Pd 4d": {"electrons_per_atom": 9.3, "centre_eV": -2.72, "lower_mark_eV": -5.5, "upper_mark_eV": -0.5}, "Pt 5d": {"electrons_per_atom": 9.0, "centre_eV": -3.42, "lower_mark_eV": -5.9, "upper_mark_eV": -0.9}}, "states_at_the_fermi_level_per_eV_per_atom": 0.75, "mean_states_per_eV_per_atom_in_ranges_from_the_fermi_level": {"−1.5 to 0 eV": 1.17, "−0.3 to 0 eV": 0.87, "0 to 0.3 eV": 0.75, "0 to 1.5 eV": 0.41}, "shares_at_the_fermi_level_percent": {"Pt 5d": 80, "Pd 4d": 6, "Mn 3d": 4, "the rest": 10}, "states_at_the_fermi_level_per_eV_per_atom_of_its_element": {"Mn 3d": 0.16, "Pd 4d": 0.68, "Pt 5d": 0.8}}, "structure": {"cell": {"a": 3.91, "c": 15.707}, "sites": [["Mn", "1a", 0, 0, 0], ["Mn", "2g", 0, 0, 0.2491], ["Pd", "1b", 0, 0, 0.5], ["Pt", "1c", 0.5, 0.5, 0], ["Pt", "1d", 0.5, 0.5, 0.5], ["Pt", "2h", 0.5, 0.5, 0.2488], ["Pt", "4i", 0, 0.5, 0.1245], ["Pt", "4i", 0, 0.5, 0.3723]], "relaxed_in": "r²SCAN", "starting_structure": "a calculated one from the Alexandria database"}, "ground_state": {"method": "r²SCAN", "program": "our DFT code", "energy_above_hull_meV_per_atom": 0, "magnetic_order": "antiferromagnetic"}, "notes_on_the_results": {"notes": ["Within 1.5 eV of the Fermi level the density of states, per eV and atom and averaged over about 0.1 eV, is highest (1.44) at −0.85 eV. Within 1.5 eV of the Fermi level it is lowest (0.15) at the upper end of that range."]}, "run_times": {"this_property": ["Our DFT code, r²SCAN single point with density of states (32 atoms, 243 k-points, 867-point k-mesh for the density of states, spin-polarised): 4.6 min on 16 vCPUs (Intel Xeon)."]}}